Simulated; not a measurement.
{"formula": "Zr4Co3Ge", "space_group": "Pm", "property": "magnetic ground state among collinear orders", "method": {"name": "r²SCAN", "program": "dft", "known_error": "On metals of V to Ni other than oxides and halides in our tests, it told rightly whether a magnet has a net moment or is an antiferromagnet in 82 of 96, made strong magnets' net moments 14% too large on average, and gave moments to 13 of 22 that have no magnetic order. Its competing phases and elements may have used any of our builds. Put on one zero, their energies agreed within 0.13 meV per atom in nine of ten, but about one magnetic run in fifty ended in another state."}, "notes": ["The moments are spins alone, and a site's is that within a sphere whose radius is about 0.4 of its atom's shortest bond.", "A label such as Zr1 counts that element's sites, in the structure's order.", "Moments that are too large can reverse the polarisation's sign, as they do in iron.", "r²SCAN puts the magnetic metals Cr, Fe and Co too low in energy beside many of their compounds, so one that has been made can seem unstable, most of all where that element is among its competing phases.", "In our tests r²SCAN made most magnetic metals' net moments too large, a few by over half. A weak moment can be several times too large, and even a large one may not be real."], "caution": "Some of these results are doubtful; see the notes after them.", "structure": {"cell": {"a": 5.374, "b": 4.069, "c": 6.271, "beta": 91.02}, "sites": [["Zr", "1a", 0, 0, 0], ["Zr", "1a", 0.2442, 0, 0.4642], ["Zr", "1b", 0.5015, 0.5, 0.8335], ["Zr", "1b", 0.7097, 0.5, 0.3219], ["Co", "1a", 0.5205, 0, 0.098], ["Co", "1a", 0.7243, 0, 0.6154], ["Co", "1b", 0.212, 0.5, 0.1992], ["Ge", "1b", 0.0058, 0.5, 0.6956]], "relaxed_in": "r²SCAN", "starting_structure": "a calculated one from the Open Quantum Materials Database"}, "values": {"magnetic_order": "ferrimagnetic", "kind_of_order_is_decided_in_this_method": false, "net_moment_μB_per_formula_unit": 0.59, "magnetisation_T": 0.05, "site_moments_μB": {"Zr1": 0.04, "Zr2": 0.06, "Zr3": -0.12, "Zr4": -0.07, "Co1": 0.83, "Co2": 1.14, "Co3": -1.08}, "spin_polarisation_at_fermi_level_percent": -8, "list_of_orders": [{"order": "the ground state's order (spins opposed in all of the Co1–Co3 pairs at 2.71 Å, none of the Co1–Co2 pairs at 3.24 Å, none at 3.41 Å and none at 5.20 Å)", "energy_meV_per_magnetic_atom": 0}, {"order": "spins opposed in all of the Co1–Co3 pairs at 2.71 Å, all of the Co1–Co2 pairs at 3.24 Å, none at 3.41 Å and all at 5.20 Å", "energy_meV_per_magnetic_atom": 5.4}, {"order": "spins opposed in none of the Co1–Co3 pairs at 2.71 Å, all of the Co1–Co2 pairs at 3.24 Å, all at 3.41 Å and 2/3 at 5.20 Å", "energy_meV_per_magnetic_atom": 6.1}]}, "ground_state": {"method": "r²SCAN", "program": "dft", "energy_above_hull_meV_per_atom": 122}, "notes_on_the_results": {"notes": ["By their coarse meshes of k-points, the list's energies can be several meV off.", "The polarisation is averaged over about 0.1 eV, and is negative since it favours the minority spin.", "The magnetic order is undecided, since the lowest states are too close to rank with confidence. One of them has opposed spins and no net moment, and the values are for another. Spins are opposed in all of the Co1–Co3 pairs at 2.71 Å and in none of the Co1–Co2 pairs at 3.24 Å.", "This is the lowest state found from 24 collinear starts. The list's distances and energies, per Co, are from rougher runs with fewer k-points, on the structure relaxed from parallel spins. Some spins of a parallel start turned over by themselves, so there is no relaxed parallel state to compare with. The list leaves out further states, from +12.9 up."]}}